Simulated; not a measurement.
{"formula": "YAsS", "space_group": "Pnma", "property": "Seebeck coefficient against doping and temperature", "of": {"carriers": "holes"}, "method": {"name": "Boltzmann equation at a constant relaxation time, on r²SCAN's bands with spin–orbit coupling", "program": "The DFT code and BoltzTraP2 26.3.1", "known_error": "In our tests on six undoped semimetals at 300 K, it had the wrong sign in four, and missed the measured coefficients by 9 to 177 μV/K. In later tests with the DFT code on ScAs and WSi₂, whose bands overlap by over 1 eV, it had the right signs, and missed their small coefficients by up to 7 μV/K. In our tests on 18 doped crystals with gaps under 1 eV in r²SCAN, it missed 76 measured coefficients by 24 μV/K in the median, and nine in ten by under 100."}, "notes": ["BoltzTraP2 interpolated the bands from 660 k-points that symmetry leaves distinct, and misses further points near the edges by about 8 meV.", "Each mass is that of one parabolic band with as many holes and the same conductivity or Seebeck coefficient. Those are of the holes alone, and count the undoped crystal's own among them.", "While one sign of carrier conducts, the coefficient depends on how the relaxation time changes with energy, and not on its length. The second set of values has scattering in proportion to the density of states, which in doped crystals missed measurements by more, nearly always falling short, and sometimes had the wrong sign.", "Doping only moves the Fermi level in the static crystal's bands, which is crude at 10²¹ per cm³. Phonon drag and polarons are left out, and whether the crystal can be so doped or so heated isn't calculated."], "caution": "Some of these results are doubtful; see the notes after them.", "values": {"net_doping_per_cm3": [1e+18, 1e+19, 1e+20, 1e+21], "seebeck_coefficient_microvolt_per_K": {"300 K": [-47, 107, 24, null], "600 K": [-63, -11, 68, null], "900 K": [-66, -44, 87, 98]}, "seebeck_coefficient_with_scattering_by_density_of_states_microvolt_per_K": {"300 K": [150, 137, 1, null], "600 K": [94, 99, 14, null], "900 K": [58, 61, 32, -75]}, "seebeck_coefficient_by_axis_microvolt_per_K": {"a": {"300 K": [185, 146, 31, null], "600 K": [109, 123, 134, null], "900 K": [118, 140, 226, 126]}, "b": {"300 K": [-79, 103, 23, null], "600 K": [-73, -20, 67, null], "900 K": [-71, -49, 83, 92]}, "c": {"300 K": [35, 113, 27, null], "600 K": [-36, 9, 66, null], "900 K": [-58, -36, 91, 110]}}, "conductivity_over_relaxation_time_1e18_per_ohm_m_s": {"300 K": [2.3, 3.7, 26, null], "600 K": [8.9, 9.0, 24, null], "900 K": [17, 16, 22, 87]}, "conductivity_over_relaxation_time_by_axis_1e18_per_ohm_m_s": {"a": {"300 K": [0.044, 0.11, 0.71, null], "600 K": [0.16, 0.19, 0.78, null], "900 K": [0.36, 0.39, 0.95, 11]}, "b": {"300 K": [5.1, 7.6, 59, null], "600 K": [20, 20, 52, null], "900 K": [37, 36, 49, 180]}, "c": {"300 K": [1.9, 3.5, 18, null], "600 K": [6.6, 6.9, 17, null], "900 K": [12, 12, 17, 72]}}, "undoped_seebeck_coefficient_microvolt_per_K": {"300 K": -79, "600 K": -69, "900 K": -69}, "undoped_seebeck_coefficient_with_scattering_by_density_of_states_microvolt_per_K": {"300 K": 141, "600 K": 92, "900 K": 58}, "undoped_seebeck_coefficient_by_axis_microvolt_per_K": {"a": {"300 K": 182, "600 K": 106, "900 K": 115}, "b": {"300 K": -112, "600 K": -79, "900 K": -73}, "c": {"300 K": 9, "600 K": -41, "900 K": -61}}, "undoped_conductivity_over_relaxation_time_1e18_per_ohm_m_s": {"300 K": 2.3, "600 K": 9.0, "900 K": 17}, "undoped_conductivity_over_relaxation_time_by_axis_1e18_per_ohm_m_s": {"a": {"300 K": 0.04, "600 K": 0.16, "900 K": 0.36}, "b": {"300 K": 5.2, "600 K": 20, "900 K": 37}, "c": {"300 K": 1.8, "600 K": 6.6, "900 K": 12}}, "undoped_carriers_of_each_sign_per_cm3": {"300 K": 3.5e+18, "600 K": 1.5e+19, "900 K": 3.2e+19}, "fermi_level_below_the_valence_band_top_eV": {"300 K": [-0.01, 0.03, 0.25, null], "600 K": [0.02, 0.04, 0.23, null], "900 K": [0.04, 0.06, 0.19, 0.48]}, "conductivity_mass_in_electron_masses": {"300 K": [0.087, 0.087, 0.11, null], "600 K": [0.094, 0.095, 0.12, null], "900 K": [0.11, 0.12, 0.14, 0.32]}, "seebeck_mass_in_electron_masses": {"300 K": [0.34, 0.31, 0.17, null], "600 K": [0.26, 0.26, 0.26, null], "900 K": [0.29, 0.29, 0.35, 1.2]}, "highest_power_factor_over_relaxation_time_1e10_W_per_m_K2_s": {"300 K": 22, "600 K": 61, "900 K": 85}, "doping_at_that_power_factor_per_cm3": {"300 K": 7e+20, "600 K": 9e+20, "900 K": 1e+21}, "seebeck_coefficient_at_that_power_factor_microvolt_per_K": {"300 K": 53, "600 K": 83, "900 K": 98}, "with_a_coefficient_of_at_least_100_microvolt_per_K": {"highest_power_factor_over_relaxation_time_1e10_W_per_m_K2_s": {"300 K": 6.1, "900 K": 84}, "doping_at_that_power_factor_per_cm3": {"300 K": 2e+19, "900 K": 9e+20}, "seebeck_coefficient_at_that_power_factor_microvolt_per_K": {"300 K": 101, "900 K": 100}}, "gap_of_these_bands_eV": 0.07}, "structure": {"cell": {"a": 17.017, "b": 3.816, "c": 3.847}, "sites": [["Y", "4c", 0.1457, 0.25, 0.2354], ["As", "4c", 0.0013, 0.25, 0.7179], ["S", "4c", 0.313, 0.25, 0.2379]], "relaxed_in": "r²SCAN", "starting_structure": "a calculated one from the Open Quantum Materials Database"}, "ground_state": {"method": "r²SCAN", "program": "dft", "energy_above_hull_meV_per_atom": 0, "magnetic_order": "none"}, "notes_on_the_results": {"notes": ["The undoped crystal's own electrons and holes change the coefficient by 10 μV/K or more up to 10¹⁹ per cm³ at 300 K, up to 10¹⁹ at 600 K and up to 10²⁰ at 900 K, and the second set's often at heavier doping and lower temperature too. Those values, of which some even have their sign reversed, hang on the gap, and on giving electrons and holes the same relaxation time. r²SCAN usually makes a gap too narrow. HSE06 gives these bands a gap of 0.09 eV.", "The bands have a gap of 0.07 eV, against a gap or overlap of under 0.05 eV without spin–orbit coupling. A narrow gap or an overlap can change much with the method, and these results with it.", "Within 0.3 eV of their top, the valence bands have maxima at the zone-boundary point k = (0.5, 0, 0.5) (one valley, shared by 2 bands). Here k is in the reciprocal axes of the conventional cell. Valleys with a barrier of under 15 meV between them count as one.", "If the real crystal has a gap, even HSE06 may leave it too narrow or closed, since the structure was relaxed without one, which can move the bonds that set it.", "The undoped values hang on the gap, and the coefficient above all on the assumption that electrons and holes have the same relaxation time. At 300, 600 and 900 K the two sets disagree even in its sign, so the bands alone don't settle it.", "A null Seebeck coefficient at one doping is where the Fermi level would lie over 0.5 eV beyond the gap, which wasn't calculated.", "The values without an axis are for grains of all orientations side by side. It can conduct under 5% as well along a as it does at best, so the coefficient there is of little use, and a few carriers of the other sign can set it.", "The highest power factor is sought among the dopings of 10¹⁷ to 10²¹ per cm³ that give the coefficient the carriers' own sign, and leave the Fermi level within 0.5 eV of the gap. At 300, 600 and 900 K it is still rising at one of those limits. At 300, 600 and 900 K its coefficient is under 100 μV/K in size, so the carriers' own conduction of heat would leave a poor thermoelectric.", "The remaining notes are on the crystal's structure and ground state.", "The ground state's bands, in r²SCAN, touch or overlap only slightly, and that functional can close a real gap."]}, "run_times": {"this_property": ["r²SCAN+SOC single point with band energies, 4 runs (12 atoms, 72 k-points): from 20 s (bands at 42 k-points) to 73 s (bands at 262 k-points) on 16 vCPUs (AMD EPYC), summing to 3.5 min.", "BoltzTraP2, band interpolation and Boltzmann transport (12 atoms, 9 bands, 660 irreducible k-points): 19 s on 4 vCPUs (Intel Xeon).", "BoltzTraP2, band interpolation and search for valleys (12 atoms, 9 bands, 660 irreducible k-points): 18 s on 4 vCPUs (Intel Xeon).", "Together these used 58 vCPU-minutes."]}}